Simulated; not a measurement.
{"formula": "Sr2P7I", "space_group": "P2_13", "property": "electric field gradients and quadrupole couplings", "method": {"name": "r²SCAN+rVV10", "program": "dft", "known_error": "In our tests on 74 crystals, 83 quadrupole couplings of various elements lay typically 10% from the measured ones, and within 25% four times in five, though small ones can be far off."}, "notes": ["The gradients are for atoms at rest. Vzz is the tensor's principal value of largest size. A coupling is the size of eQVzz/h, for the isotope's tabulated quadrupole moment Q (Stone, IAEA, INDC(NDS)-0833, 2021). A site's number counts its element's sites in the structure's order.", "Spin–orbit coupling is left out, which can move the gradients at and beside I. In our tests it moved some heavy elements' by next to nothing, and Bi's in Bi₂Se₃ by over half.", "The remaining notes are on the crystal's structure and ground state.", "The gap in r²SCAN+rVV10 is typically 20 to 30% too narrow, by our tests."], "caution": "Some of these results are doubtful; see the notes after them.", "values": {"sites": {"Sr1": {"Vzz_1e21_V_per_m2": -4.46, "asymmetry": 0.0, "isotope": "87Sr", "quadrupole_coupling_size_MHz": 32.9, "highest_NQR_line_MHz": 5.48}, "Sr2": {"Vzz_1e21_V_per_m2": -1.12, "asymmetry": 0.0, "isotope": "87Sr", "quadrupole_coupling_size_MHz": 8.25, "highest_NQR_line_MHz": 1.37}, "P1": {"Vzz_1e21_V_per_m2": -9.86, "asymmetry": 0.0}, "P2": {"Vzz_1e21_V_per_m2": -7.08, "asymmetry": 0.84}, "P3": {"Vzz_1e21_V_per_m2": 10.2, "asymmetry": 0.84}, "I": {"Vzz_1e21_V_per_m2": -8.56, "asymmetry": 0.0, "Vzz_axis": "along ⟨111⟩ (towards a neighbouring Sr)", "isotope": "127I", "quadrupole_coupling_size_MHz": 142, "highest_NQR_line_MHz": 42.7}}}, "structure": {"cell": {"a": 9.95}, "sites": [["Sr", "4a", 0.0982, 0.0982, 0.0982], ["Sr", "4a", 0.8454, 0.8454, 0.8454], ["P", "4a", 0.2796, 0.2796, 0.2796], ["P", "12b", 0.0294, 0.6433, 0.0424], ["P", "12b", 0.0363, 0.6431, 0.6894], ["I", "4a", 0.6508, 0.6508, 0.6508]], "relaxed_in": "r²SCAN+rVV10", "starting_structure": "a calculated one from the Materials Project"}, "ground_state": {"method": "r²SCAN+rVV10", "program": "dft", "energy_above_hull_meV_per_atom": 0, "magnetic_order": "none"}, "notes_on_the_results": {"notes": ["Among the atoms of I, Vzz lies along 4 different directions.", "By Löwdin's projections, I's p orbital along the axis of Vzz holds 1.79 electrons, and the two across it 1.77 each on average. These counts move charge from anions to cations, so they compare only between sites with like neighbours, and to about 0.03 electron. In our tests an imbalance of under 0.2 electron followed the gradient poorly.", "Where the asymmetry is near 1, Vzz's sign and axis say little.", "The remaining notes are on the crystal's structure and ground state.", "Learned potentials relaxed some other structures of this formula and put them higher, and DFT didn't calculate them, so one may still be lower."]}, "run_times": {"this_property": ["r²SCAN+rVV10 single point with electric field gradients (40 atoms, 54 k-points): 21 s on 16 vCPUs (AMD EPYC).", "r²SCAN+rVV10 single point (40 atoms, 54 k-points): 41 s on 16 vCPUs (AMD EPYC).", "Together these used 17 vCPU-minutes."]}}